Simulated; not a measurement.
{"formula": "GeTeSe", "space_group": "P1", "property": "band gap under pressure", "method": {"name": "r²SCAN+rVV10, from cells of slightly less and more volume with the shape and atoms relaxed, at 0 K", "program": "dft", "known_error": "In our tests of r²SCAN on nine mostly stiff crystals without moments, the gap's dE/d ln V was on average 1.0 eV from the measured one and its dE/dP 7 meV per GPa, though a soft crystal's error per GPa can be many times that."}, "notes": ["Its molecules, chains or layers are only weakly bound to one another, so the modulus, and any slope per GPa, is rough.", "The remaining notes are on the crystal's structure and ground state.", "The ground state's two gaps alone don't show whether spin–orbit coupling has inverted the bands."], "caution": "Some of these results are doubtful; see the notes after them.", "structure": {"cell": {"a": 3.859, "b": 6.475, "c": 7.579, "alpha": 78.45, "beta": 77.23, "gamma": 89.78}, "sites": [["Ge", "1a", 0, 0, 0], ["Ge", "1a", 0.1815, 0.5385, 0.7189], ["Te", "1a", 0.0991, 0.9441, 0.6614], ["Te", "1a", 0.4134, 0.8053, 0.1977], ["Se", "1a", 0.0352, 0.3591, 0.0304], ["Se", "1a", 0.7622, 0.4308, 0.5564]], "relaxed_in": "r²SCAN+rVV10", "starting_structure": "a calculated one from the Alexandria database"}, "values": {"gap_slope_with_pressure_meV_per_GPa": null, "gap_slope_with_log_volume_eV": null, "least_direct_gap_slope_with_log_volume_eV": null, "hydrostatic_bulk_modulus_GPa": 15.8}, "ground_state": {"method": "r²SCAN+rVV10", "program": "dft", "energy_above_hull_meV_per_atom": 65, "band_gap_eV": 0.34, "band_gap_with_spin_orbit_eV": 0.27, "magnetic_order": "none"}, "notes_on_the_results": {"notes": ["With 1% less and more volume (steps of 0.01 in ln V), and the shape and atoms relaxed, the pressure changes by +0.16 and −0.16 GPa, which is a bulk modulus of 15.8 GPa. Each 1% of volume changes a by 0.07%, b by 0.15% and c by 0.75%, and the angles too.", "The r²SCAN+rVV10 gap changes by +16 meV when squeezed and by −12 meV when stretched. Those make no single slope. The squeezed side alone gives a dE/d ln V of −1.64 eV and the stretched side −1.21, and neither counts as a result.", "The least direct gap changes by +31 meV when squeezed and by −23 meV when stretched. Those make no single slope. The squeezed side alone gives a dE/d ln V of −3.08 eV and the stretched side −2.33, and neither counts as a result.", "Spin–orbit coupling may invert the bands, and these values, which leave it out, could then be far off.", "The remaining notes are on the crystal's structure and ground state.", "In r²SCAN+rVV10, a gap as narrow as this crystal's is often half the real one, or less."]}, "run_times": {"this_property": ["r²SCAN+rVV10 relaxation in a fixed cell, 11 runs (6 atoms, 240 k-points): from 13 s (1 step) to 38 s (6 steps) on 16 vCPUs (AMD EPYC), summing to 4.4 min.", "r²SCAN+rVV10 single point with band energies, 3 runs (6 atoms, 128 k-points, bands at 112 k-points): 10 to 12 s each on 16 vCPUs (AMD EPYC), summing to 33 s.", "Together these used 79 vCPU-minutes."]}}